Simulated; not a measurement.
{"formula": "CaGe2", "space_group": "R-3m", "property": "electron–phonon coupling and superconductivity", "method": {"name": "Harmonic phonons and their coupling to the electrons by linear response in r²SCAN, without spin–orbit coupling, and then the isotropic Eliashberg equations, with an assumed μ* of 0.13, the conventional value (arXiv:cond-mat/9604124), which we take at the phonons' root mean square energy", "program": "dft", "known_error": "In our tests on 39 superconductors it gave 0.3 to 5.5 times the measured transition temperature, and typically 1.3 times, on 20 its λ was typically 1.5 times the value inferred from experiment, and a few metals that hardly superconduct, or don't, got transitions of up to 12 K."}, "notes": ["The mesh of phonons stands for a supercell 13 Å wide. The electrons' smearing of 0.4 eV, with which the phonons were calculated, can hide a weak charge-density wave. For the sums over the Fermi surface, the phonons and their coupling were interpolated onto a much denser mesh.", "A transition temperature of zero means that none was found down to 0.1 K."], "caution": "Some of these results are doubtful; see the notes after them.", "structure": {"cell": {"a": 3.974, "c": 15.719}, "sites": [["Ca", "3a", 0, 0, 0], ["Ge", "6c", 0, 0, 0.2015]], "relaxed_in": "r²SCAN", "starting_structure": "a calculated one from the Materials Project"}, "values": {"electron_phonon_coupling_lambda": 0.12, "lambda_by_the_element_that_moves": {"Ca": 0.03, "Ge": 0.1}, "three_lowest_branches_share_of_lambda_percent": 62, "most_strongly_coupled_share_of_the_zone_that_gives_half_of_lambda_percent": 13, "superconducting_temperature_K": 0.0, "superconducting_temperature_at_other_mu_star_K": {"0.10": 0, "0.16": 0}, "superconducting_temperature_anisotropic_K": 0.0, "sommerfeld_coefficient_with_phonon_enhancement_mJ_per_K2_per_mol_of_formula_units": 1.3, "states_of_both_spins_at_fermi_level_per_eV_per_atom": 0.16, "plasma_energy_eV": 1.9, "root_mean_square_fermi_speed_1e6_m_per_s": 0.44, "coupling_weighted_logarithmic_mean_phonon_energy_meV": 15, "coupling_weighted_root_mean_square_phonon_energy_meV": 18, "lambda_times_mean_square_phonon_energy_meV2": 43, "phonon_energy_below_which_half_of_lambda_lies_meV": 14, "highest_phonon_energy_meV": 32}, "ground_state": {"method": "r²SCAN", "program": "dft", "energy_above_hull_meV_per_atom": 0, "magnetic_order": "none"}, "notes_on_the_results": {"notes": ["With an eighth of the points on the mesh for the Fermi surface, λ comes out within 1%. The full mesh's density of states is within 3% of the converged one. The phonons' own mesh wasn't refined. The phonons were calculated directly at none of the wavevectors that would double the primitive cell, so an instability there could be missed."]}, "run_times": {"this_property": ["r²SCAN single point (3 atoms, 196 k-points): 6 s on 4 vCPUs (AMD EPYC).", "r²SCAN relaxation (3 atoms, 675 k-points, 2 steps): 9 s on 4 vCPUs (AMD EPYC).", "r²SCAN relaxation (3 atoms, 4,000 k-points, 2 steps): 9 s on 16 vCPUs (AMD EPYC).", "r²SCAN DFPT electron–phonon coupling with its ground state, Boltzmann resistivity and Eliashberg equations (3 atoms, 675 k-points, 25-point q-mesh, 12,800-point fine k- and q-mesh): 25 min on 16 vCPUs (AMD EPYC).", "Together these used 6.8 vCPU-hours."]}}